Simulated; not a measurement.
{"formula": "BaGeIrO6", "space_group": "P312", "property": "electronic permittivity and Born charges", "method": {"name": "HSE06 perturbation theory, with the ions held, on the structure from r²SCAN, in its magnetic order and averaged over that order's domains", "program": "dft", "known_error": "In our tests of HSE06 on 15 magnetic insulators, beside four in which it gave no value or didn't finish, the electronic permittivity was typically 6% from the measured one, and no crystal's mean error was much over 10%, except in two compounds of Eu, whose values were 20 and 51% too high, but no tested crystal had a moment on a 4d or 5d metal."}, "notes": ["The indices and the reflectance, at normal incidence, hold well below the gap and above the vibrations, and the polarisability is by Clausius and Mossotti's relation. A single permittivity is a mean over directions, and the single index and the reflectance follow from the mean electronic permittivity. The principal indices are listed lowest first, and the birefringence is their spread.", "Tensors have x along a and y in the plane of a and b, and a Born tensor is that of the atom at its site's listed position, with a row for each direction of the field.", "The structure's stability wasn't tested in HSE06.", "The values leave out spin–orbit coupling.", "The remaining notes are on the crystal's structure and ground state.", "The magnetic orders were compared without spin–orbit coupling, which is strong on Ir, and can change which is lowest.", "r²SCAN can choose the wrong magnetic order, or give one to a crystal that really has none."], "caution": "Some of these results are doubtful; see the notes after them.", "structure": {"cell": {"a": 5.109, "c": 5.809}, "sites": [["Ba", "1a", 0, 0, 0], ["Ge", "1d", "1/3", "2/3", 0.5], ["Ir", "1f", "2/3", "1/3", 0.5], ["O", "6l", 0.0039, 0.3833, 0.6831]], "relaxed_in": "r²SCAN", "starting_structure": "a calculated one from the Alexandria database"}, "values": {"electronic_permittivity": 4.72, "refractive_index": 2.17, "principal_refractive_indices": [1.881, 2.305, 2.305], "birefringence": 0.424, "reflectance_below_the_gap": 0.137, "electronic_polarisability_Å3_per_formula_unit": 17.4, "electronic_permittivity_tensor": [[5.31, 0, 0], [0, 5.31, 0], [0, 0, 3.54]], "born_charges_e": [{"site": "Ba", "mean": 3.02, "tensor": [[2.41, 0, 0], [0, 2.41, 0], [0, 0, 4.26]]}, {"site": "Ge", "mean": 4.47, "tensor": [[6.35, 0, 0], [0, 6.35, 0], [0, 0, 0.72]]}, {"site": "Ir", "mean": 4.98, "tensor": [[5.76, 0, 0], [0, 5.76, 0], [0, 0, 3.43]]}, {"site": "O", "mean": -2.08, "tensor": [[-3.15, -0.59, -0.74], [-0.78, -1.69, -0.09], [-0.72, 0.22, -1.4]]}]}, "ground_state": {"method": "r²SCAN", "program": "dft", "energy_above_hull_meV_per_atom": 22, "magnetic_order": "antiferromagnetic", "kind_of_order_is_decided_in_this_method": false}, "notes_on_the_results": {"notes": ["Where the gap without exact exchange is narrow or closed, as it is here, HSE06's electronic permittivity can be far off.", "The remaining notes are on the crystal's structure and ground state.", "The magnetic order is undecided, since the states that were compared may fill their orbitals differently.", "Without a U, the gap in r²SCAN of a compound with moments on an open d shell can be several times too narrow."]}, "run_times": {"this_property": ["HSE06 single point (18 atoms, 36 k-points, spin-polarised): 69 s on 16 vCPUs (Intel Xeon).", "HSE06 DFPT permittivity and Born charges with their ground state (18 atoms, 36 k-points, further k-points of its own for the field's response, spin-polarised): 9.6 min on 32 vCPUs (Intel Xeon).", "Together these used 5.4 vCPU-hours."]}}